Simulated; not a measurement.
{"formula": "CsCuThSe3", "space_group": "Cmcm", "property": "orbital make-up of the electronic states", "method": {"name": "r²SCAN+rVV10, with Löwdin's projections of the states", "program": "our DFT code", "known_error": "In our tests on 61 crystals, our DFT code and VASP agreed within 0.05 eV on a centre and 1 point on a share nine times in ten, but another choice of orbitals often changes a share by 10 to 60% of itself, and typically moves a centre by 0.1 eV, or by 0.3 for an early metal's d and 0.7 for a metal's p."}, "notes": ["Our DFT code projects the states on free atoms' orbitals, made orthogonal by Löwdin's method, and our own script averages over energy, so counts and shares are approximate.", "A shell's centre is the mean energy of the middle 80% of its filled states, over all its element's atoms, and its marks are the means around their 10% and 90% points. Its count includes its share of the bonds, so a formally empty shell has one too.", "Energies are from the valence-band top, and states are counted down to −12 eV, or −17 for Cs 5p, Th 6d and Se 4p. A shell may have gaps between its marks, so its centre is a mean and needn't be a level. Weight in a distant band can pull a mark far out, and the centre too.", "The shares of the highest filled and the lowest empty state are means over any states that are degenerate with them. Those within 0.3 eV can differ, since a flatter band nearby can outweigh that state.", "In reality the 5f states of Th are much changed by spin–orbit coupling and by correlation, which are left out, so their figures are only a rough guide.", "The rest of the states lies in shells that aren't named, such as most elements' outer s, or in no orbital, as between the atoms. Most metals' empty p shells aren't projected on, so their neighbours' counts and shares take in part of that weight.", "The empty d shell of Cs isn't projected on, so the other atoms' shares take in part of that weight.", "The d shell of Th is wide enough to take in part of the neighbours' states, so its weight in the filled states can be too high.", "The f shell of Th is empty in the free atom, so its count is mixed in from other states, and its weight in the filled states depends much on the projection.", "r²SCAN puts the empty f levels of Th too low, so their share of the lowest empty states can be too high.", "These states are calculated without spin–orbit coupling, which would split Cs 5p, Se 4p, Th 5f and Th 6d.", "The remaining notes are on the crystal's structure and ground state.", "r²SCAN+rVV10 puts Cu's and Ag's filled d levels too high, so such a compound's gap is typically 0.6 to 1.1 eV too narrow, and can close."], "structure": {"cell": {"a": 4.214, "b": 15.696, "c": 10.936}, "sites": [["Cs", "4c", 0, 0.2584, 0.25], ["Cu", "4c", 0, 0.5337, 0.25], ["Th", "4a", 0, 0, 0], ["Se", "4c", 0, 0.9427, 0.25], ["Se", "8f", 0, 0.3799, 0.5636]], "relaxed_in": "r²SCAN+rVV10", "starting_structure": "a calculated one from the Open Quantum Materials Database"}, "values": {"filled_shells": {"Cs 5p": {"electrons_per_atom": 6.0, "centre_eV": -8.18, "lower_mark_eV": -8.5, "upper_mark_eV": -8.0}, "Cu 3d": {"electrons_per_atom": 9.8, "centre_eV": -1.53, "lower_mark_eV": -2.8, "upper_mark_eV": -0.4}, "Th 6d": {"electrons_per_atom": 2.4, "centre_eV": null, "lower_mark_eV": null, "upper_mark_eV": -1.0}, "Th 5f": {"electrons_per_atom": 0.7, "centre_eV": -1.33, "lower_mark_eV": -3.3, "upper_mark_eV": -0.3}, "Se 4p": {"electrons_per_atom": 4.7, "centre_eV": -2.26, "lower_mark_eV": -3.8, "upper_mark_eV": -0.6}}, "shares_within_0.3_eV_of_the_valence_band_top_percent": {"Se 4p": 46, "Cu 3d": 45, "Th 5f": 5, "Th 6d": 2, "the rest": 3}, "shares_within_0.3_eV_of_the_conduction_band_bottom_percent": {"Th 6d": 66, "Se 4p": 10, "Th 5f": 6, "Cu 3d": 1, "the rest": 16}, "shares_of_the_highest_filled_state_percent": {"Se 4p": 46, "Cu 3d": 43, "Th 5f": 10, "the rest": 1}, "shares_of_the_lowest_empty_state_percent": {"Th 6d": 68, "Se 4p": 9, "Cu 3d": 2, "the rest": 21}}, "ground_state": {"method": "r²SCAN+rVV10", "program": "our DFT code", "energy_above_hull_meV_per_atom": 0, "magnetic_order": "none"}, "notes_on_the_results": {"notes": ["Part of Th 6d lies far down, among the s bands, which pull its lower mark down to −11.7 eV, and can pull its centre too, which comes out at −3.54 eV, so neither is given as a value.", "The highest energy at which Cs 5p holds most of the states is −7.91 eV, and the next band begins 3.10 eV above that."]}, "run_times": {"this_property": ["Our DFT code, r²SCAN+rVV10 single point with density of states (12 atoms, 108 k-points, 980-point k-mesh for the density of states): 37 s on 16 vCPUs (AMD EPYC)."]}}